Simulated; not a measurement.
{"material": "amorphous Si₀.₈Be₀.₂O₁.₈ on GaN", "family": "amorphous insulators on GaN and silicon carbide", "design": {"channel": "GaN", "host": "Si", "guest": "Be", "share": 0.2, "nitrogen": 0}, "what": "one periodic stack of amorphous Si₀.₈Be₀.₂O₁.₈ and GaN(0001), with two interfaces", "formula": "Be9Ga120H18N120O90Si36", "method": "Quenched from the melt with the learned potential PET-MAD, and partly relaxed in r²SCAN with the channel's inner planes held. The barriers use this stack's line-up, HSE06 edges for the channel, and dielectric-dependent PBE0 edges for the vibrating glass. The channel is two mirrored halves, whose backs are capped with hydrogen and face each other across a gap.", "check_against_measurements": {"summary": "Barriers for holes were compared with 18 photoemission values from three groups, mostly of simple oxides on GaN. A change of insulator within one group's values was 0.63 eV off, against 1.03 eV for predicting no change, but among the metal oxides alone it was hardly better than predicting no change. Barriers for electrons failed the same check (1.6 eV off, no better than no change), and oxynitrides, the interface's own dipole and the other properties are unchecked.", "properties": {"barrier for holes": {"bar": "missed, with an error in a change of 0.63 eV, where 0.5 was allowed and predicting no change gives 1.03", "least_change_taken_as_resolved": "0.65 eV"}}, "failed": {"barrier for electrons": "an error in a change of 1.63 eV, against a bar of 0.50 and 1.60 for predicting no change"}}, "known_limit": "Against 12 measured cases on GaN and SiC, ten of this method's conduction edges were within about 0.8 eV, as often high as low. MgO's was about 3 eV too low, and that of an oxide of Al and Ti 1.5 eV too high. So a change in the barrier for electrons between insulators was no better than predicting none.", "caveats": ["By our own rule, a cell is partly crystallised if its cations' strongest Bragg peak is over half a perfect crystal's. Glassy ones have 0.15 to 0.4 of it, and some lie between.", "The hybrid's gaps of these glasses can miss those of real films by about 2 eV either way. Silica's is 9.9 eV against a measured 8.9 (Afanas'ev and Stesmans, 2000), and MgO's barriers on GaN are 2.3 eV for holes and 0.1 for electrons, against a measured 1.2 and 2.8 (Supardan and colleagues, 2019)."], "against_photoemission": "This very pair wasn't compared. In the check's SiO₂ on GaN, the barrier for holes is within 0.1 eV of the median of 2 series of measurements (whose values span 1.2 eV). This design may miss by another amount.", "quench_ps": 13.8, "partly_crystallised": false, "strongest_bragg_peak_of_the_cations": 0.192, "barriers_ev": {"electrons": 4.274, "holes": 1.867}, "r2scan_gap_at_one_k_point_ev": 2.159, "largest_force_left_ev_angstrom": 0.037, "structure_from_learned_potential": {"lattice_angstrom": [[9.567, 5.524, 0.0], [-9.567, 5.524, 0.0], [0.0, 0.0, 48.731]], "sites_fractional": [["Ga", 0.9953, 0.4952, 0.5769], ["Ga", 0.1662, 0.8421, 0.5764], ["Ga", 0.9983, 0.0026, 0.5738], ["Ga", 0.1679, 0.3369, 0.5761], ["Ga", 0.337, 0.6703, 0.5743], ["Ga", 0.349, 0.1709, 0.5745], ["Ga", 0.5048, 0.5039, 0.5758], ["Ga", 0.6696, 0.8405, 0.5746], ["Ga", 0.5048, 0.0015, 0.5746], ["Ga", 0.6519, 0.3281, 0.5757], ["Ga", 0.8359, 0.6711, 0.5791], ["Ga", 0.8387, 0.1702, 0.5728], ["N", 0.1642, 0.6693, 0.5652], ["N", 0.3369, 0.0001, 0.5623], ["N", 0.1744, 0.1689, 0.5647], ["N", 0.3366, 0.5021, 0.5631], ["N", 0.5013, 0.8364, 0.5609], ["N", 0.4986, 0.3396, 0.5597], ["N", 0.6726, 0.6732, 0.5639], ["N", 0.8355, 0.0034, 0.5602], ["N", 0.67, 0.1705, 0.5625], ["N", 0.8264, 0.4995, 0.5656], ["N", 0.9966, 0.832, 0.5622], ["N", 0.0044, 0.3377, 0.5606], ["Ga", 0.1659, 0.6669, 0.5234], ["Ga", 0.3335, 0.9996, 0.5222], ["Ga", 0.1681, 0.1675, 0.523], ["Ga", 0.3341, 0.4997, 0.5227], ["Ga", 0.5005, 0.834, 0.5217], ["Ga", 0.4999, 0.3343, 0.5211], ["Ga", 0.6683, 0.6677, 0.5232], ["Ga", 0.8333, 0.0001, 0.5213], ["Ga", 0.6672, 0.1673, 0.5223], ["Ga", 0.8321, 0.5004, 0.5237], ["Ga", 0.9987, 0.8322, 0.5225], ["Ga", 0.0009, 0.3342, 0.5217], ["N", 0.0, 0.5, 0.5093], ["N", 0.1667, 0.8333, 0.5093], ["N", 0.0, 0.0, 0.5093], ["N", 0.1667, 0.3333, 0.5093], ["N", 0.3333, 0.6667, 0.5093], ["N", 0.3333, 0.1667, 0.5093], ["N", 0.5, 0.5, 0.5093], ["N", 0.6667, 0.8333, 0.5093], ["N", 0.5, 0.0, 0.5093], ["N", 0.6667, 0.3333, 0.5093], ["N", 0.8333, 0.6667, 0.5093], ["N", 0.8333, 0.1667, 0.5093], ["Ga", 0.0, 0.5, 0.4692], ["Ga", 0.1667, 0.8333, 0.4692], ["Ga", 0.0, 0.0, 0.4692], ["Ga", 0.1667, 0.3333, 0.4692], ["Ga", 0.3333, 0.6667, 0.4692], ["Ga", 0.3333, 0.1667, 0.4692], ["Ga", 0.5, 0.5, 0.4692], ["Ga", 0.6667, 0.8333, 0.4692], ["Ga", 0.5, 0.0, 0.4692], ["Ga", 0.6667, 0.3333, 0.4692], ["Ga", 0.8333, 0.6667, 0.4692], ["Ga", 0.8333, 0.1667, 0.4692], ["N", 0.1667, 0.6667, 0.456], ["N", 0.3333, 1.0, 0.456], ["N", 0.1667, 0.1667, 0.456], ["N", 0.3333, 0.5, 0.456], ["N", 0.5, 0.8333, 0.456], ["N", 0.5, 0.3333, 0.456], ["N", 0.6667, 0.6667, 0.456], ["N", 0.8333, 1.0, 0.456], ["N", 0.6667, 0.1667, 0.456], ["N", 0.8333, 0.5, 0.456], ["N", 0.0, 0.8333, 0.456], ["N", 1.0, 0.3333, 0.456], ["Ga", 0.1667, 0.6667, 0.4159], ["Ga", 0.3333, 1.0, 0.4159], ["Ga", 0.1667, 0.1667, 0.4159], ["Ga", 0.3333, 0.5, 0.4159], ["Ga", 0.5, 0.8333, 0.4159], ["Ga", 0.5, 0.3333, 0.4159], ["Ga", 0.6667, 0.6667, 0.4159], ["Ga", 0.8333, 1.0, 0.4159], ["Ga", 0.6667, 0.1667, 0.4159], ["Ga", 0.8333, 0.5, 0.4159], ["Ga", 0.0, 0.8333, 0.4159], ["Ga", 1.0, 0.3333, 0.4159], ["N", 0.0, 0.5, 0.4027], ["N", 0.1667, 0.8333, 0.4027], ["N", 0.0, 0.0, 0.4027], ["N", 0.1667, 0.3333, 0.4027], ["N", 0.3333, 0.6667, 0.4027], ["N", 0.3333, 0.1667, 0.4027], ["N", 0.5, 0.5, 0.4027], ["N", 0.6667, 0.8333, 0.4027], ["N", 0.5, 0.0, 0.4027], ["N", 0.6667, 0.3333, 0.4027], ["N", 0.8333, 0.6667, 0.4027], ["N", 0.8333, 0.1667, 0.4027], ["Ga", 0.0, 0.5, 0.3626], ["Ga", 0.1667, 0.8333, 0.3626], ["Ga", 0.0, 0.0, 0.3626], ["Ga", 0.1667, 0.3333, 0.3626], ["Ga", 0.3333, 0.6667, 0.3626], ["Ga", 0.3333, 0.1667, 0.3626], ["Ga", 0.5, 0.5, 0.3626], ["Ga", 0.6667, 0.8333, 0.3626], ["Ga", 0.5, 0.0, 0.3626], ["Ga", 0.6667, 0.3333, 0.3626], ["Ga", 0.8333, 0.6667, 0.3626], ["Ga", 0.8333, 0.1667, 0.3626], ["N", 0.1667, 0.6667, 0.3494], ["N", 0.3333, 1.0, 0.3494], ["N", 0.1667, 0.1667, 0.3494], ["N", 0.3333, 0.5, 0.3494], ["N", 0.5, 0.8333, 0.3494], ["N", 0.5, 0.3333, 0.3494], ["N", 0.6667, 0.6667, 0.3494], ["N", 0.8333, 1.0, 0.3494], ["N", 0.6667, 0.1667, 0.3494], ["N", 0.8333, 0.5, 0.3494], ["N", 0.0, 0.8333, 0.3494], ["N", 1.0, 0.3333, 0.3494], ["H", 0.3333, 1.0, 0.3285], ["H", 0.1667, 0.1667, 0.3285], ["H", 0.3333, 0.5, 0.3285], ["H", 0.5, 0.8333, 0.3285], ["H", 0.6667, 0.6667, 0.3285], ["H", 0.6667, 0.1667, 0.3285], ["H", 0.8333, 0.5, 0.3285], ["H", 0.0, 0.8333, 0.3285], ["H", 1.0, 0.3333, 0.3285], ["Ga", 0.9999, 0.5036, 0.0016], ["Ga", 0.1693, 0.8332, 0.0006], ["Ga", 0.9935, 0.9988, 0.0043], ["Ga", 0.161, 0.3318, 0.0002], ["Ga", 0.3322, 0.666, 0.9999], ["Ga", 0.3231, 0.1562, 0.9991], ["Ga", 0.4899, 0.4907, 0.9989], ["Ga", 0.6719, 0.8362, 0.9992], ["Ga", 0.5061, 0.9976, 0.9987], ["Ga", 0.6632, 0.3325, 0.0036], ["Ga", 0.8221, 0.6581, 0.9981], ["Ga", 0.8351, 0.1716, 0.0003], ["N", 0.1691, 0.6703, 0.0147], ["N", 0.3375, 0.9974, 0.0127], ["N", 0.1619, 0.1636, 0.0138], ["N", 0.33, 0.4975, 0.0124], ["N", 0.5029, 0.8299, 0.0125], ["N", 0.4871, 0.3244, 0.0133], ["N", 0.6591, 0.66, 0.0121], ["N", 0.8318, 0.0037, 0.0147], ["N", 0.6666, 0.1662, 0.0134], ["N", 0.8332, 0.5037, 0.0143], ["N", 0.9946, 0.8286, 0.0102], ["N", 0.9996, 0.3378, 0.0143], ["Ga", 0.1675, 0.667, 0.0538], ["Ga", 0.3351, 0.0002, 0.0529], ["Ga", 0.1674, 0.1675, 0.0537], ["Ga", 0.3333, 0.5, 0.0528], ["Ga", 0.5005, 0.8328, 0.0527], ["Ga", 0.4973, 0.3323, 0.0533], ["Ga", 0.6654, 0.6655, 0.0525], ["Ga", 0.8322, 0.0006, 0.0542], ["Ga", 0.6667, 0.1659, 0.0534], ["Ga", 0.8342, 0.5013, 0.0538], ["Ga", 0.9991, 0.8313, 0.0531], ["Ga", 0.0001, 0.334, 0.0536], ["N", 0.0, 0.5, 0.0664], ["N", 0.1667, 0.8333, 0.0664], ["N", 0.0, 0.0, 0.0664], ["N", 0.1667, 0.3333, 0.0664], ["N", 0.3333, 0.6667, 0.0664], ["N", 0.3333, 0.1667, 0.0664], ["N", 0.5, 0.5, 0.0664], ["N", 0.6667, 0.8333, 0.0664], ["N", 0.5, 0.0, 0.0664], ["N", 0.6667, 0.3333, 0.0664], ["N", 0.8333, 0.6667, 0.0664], ["N", 0.8333, 0.1667, 0.0664], ["Ga", 0.0, 0.5, 0.1066], ["Ga", 0.1667, 0.8333, 0.1066], ["Ga", 0.0, 0.0, 0.1066], ["Ga", 0.1667, 0.3333, 0.1066], ["Ga", 0.3333, 0.6667, 0.1066], ["Ga", 0.3333, 0.1667, 0.1066], ["Ga", 0.5, 0.5, 0.1066], ["Ga", 0.6667, 0.8333, 0.1066], ["Ga", 0.5, 0.0, 0.1066], ["Ga", 0.6667, 0.3333, 0.1066], ["Ga", 0.8333, 0.6667, 0.1066], ["Ga", 0.8333, 0.1667, 0.1066], ["N", 0.1667, 0.6667, 0.1197], ["N", 0.3333, 1.0, 0.1197], ["N", 0.1667, 0.1667, 0.1197], ["N", 0.3333, 0.5, 0.1197], ["N", 0.5, 0.8333, 0.1197], ["N", 0.5, 0.3333, 0.1197], ["N", 0.6667, 0.6667, 0.1197], ["N", 0.8333, 1.0, 0.1197], ["N", 0.6667, 0.1667, 0.1197], ["N", 0.8333, 0.5, 0.1197], ["N", 0.0, 0.8333, 0.1197], ["N", 1.0, 0.3333, 0.1197], ["Ga", 0.1667, 0.6667, 0.1599], ["Ga", 0.3333, 1.0, 0.1599], ["Ga", 0.1667, 0.1667, 0.1599], ["Ga", 0.3333, 0.5, 0.1599], ["Ga", 0.5, 0.8333, 0.1599], ["Ga", 0.5, 0.3333, 0.1599], ["Ga", 0.6667, 0.6667, 0.1599], ["Ga", 0.8333, 1.0, 0.1599], ["Ga", 0.6667, 0.1667, 0.1599], ["Ga", 0.8333, 0.5, 0.1599], ["Ga", 0.0, 0.8333, 0.1599], ["Ga", 1.0, 0.3333, 0.1599], ["N", 0.0, 0.5, 0.173], ["N", 0.1667, 0.8333, 0.173], ["N", 0.0, 0.0, 0.173], ["N", 0.1667, 0.3333, 0.173], ["N", 0.3333, 0.6667, 0.173], ["N", 0.3333, 0.1667, 0.173], ["N", 0.5, 0.5, 0.173], ["N", 0.6667, 0.8333, 0.173], ["N", 0.5, 0.0, 0.173], ["N", 0.6667, 0.3333, 0.173], ["N", 0.8333, 0.6667, 0.173], ["N", 0.8333, 0.1667, 0.173], ["Ga", 0.0, 0.5, 0.2132], ["Ga", 0.1667, 0.8333, 0.2132], ["Ga", 0.0, 0.0, 0.2132], ["Ga", 0.1667, 0.3333, 0.2132], ["Ga", 0.3333, 0.6667, 0.2132], ["Ga", 0.3333, 0.1667, 0.2132], ["Ga", 0.5, 0.5, 0.2132], ["Ga", 0.6667, 0.8333, 0.2132], ["Ga", 0.5, 0.0, 0.2132], ["Ga", 0.6667, 0.3333, 0.2132], ["Ga", 0.8333, 0.6667, 0.2132], ["Ga", 0.8333, 0.1667, 0.2132], ["N", 0.1667, 0.6667, 0.2263], ["N", 0.3333, 1.0, 0.2263], ["N", 0.1667, 0.1667, 0.2263], ["N", 0.3333, 0.5, 0.2263], ["N", 0.5, 0.8333, 0.2263], ["N", 0.5, 0.3333, 0.2263], ["N", 0.6667, 0.6667, 0.2263], ["N", 0.8333, 1.0, 0.2263], ["N", 0.6667, 0.1667, 0.2263], ["N", 0.8333, 0.5, 0.2263], ["N", 0.0, 0.8333, 0.2263], ["N", 1.0, 0.3333, 0.2263], ["H", 0.3333, 1.0, 0.2472], ["H", 0.1667, 0.1667, 0.2472], ["H", 0.3333, 0.5, 0.2472], ["H", 0.5, 0.8333, 0.2472], ["H", 0.6667, 0.6667, 0.2472], ["H", 0.6667, 0.1667, 0.2472], ["H", 0.8333, 0.5, 0.2472], ["H", 0.0, 0.8333, 0.2472], ["H", 1.0, 0.3333, 0.2472], ["O", 0.1606, 0.9125, 0.6108], ["O", 0.4413, 0.5514, 0.6471], ["O", 0.5824, 0.4731, 0.7604], ["O", 0.6995, 0.5588, 0.655], ["O", 0.7973, 0.0138, 0.6541], ["O", 0.5162, 0.1955, 0.693], ["Be", 0.0819, 0.6679, 0.8429], ["O", 0.0916, 0.8035, 0.841], ["O", 0.147, 0.3095, 0.9636], ["O", 0.1517, 0.6555, 0.9189], ["O", 0.0472, 0.127, 0.7793], ["Si", 0.2875, 0.3863, 0.8784], ["O", 0.5091, 0.2139, 0.6034], ["O", 0.6107, 0.0486, 0.8525], ["O", 0.0143, 0.3312, 0.9184], ["O", 0.506, 0.6569, 0.7492], ["O", 0.0075, 0.4753, 0.7121], ["O", 0.3924, 0.0224, 0.9291], ["O", 0.4862, 0.4658, 0.9593], ["Si", 0.067, 0.9336, 0.8417], ["O", 0.4479, 0.3309, 0.6571], ["Si", 0.4027, 0.5719, 0.7242], ["O", 0.3143, 0.7087, 0.7881], ["O", 0.9578, 0.4388, 0.6126], ["O", 0.9954, 0.9125, 0.7093], ["O", 0.381, 0.3212, 0.8648], ["O", 0.4065, 0.4256, 0.7209], ["O", 0.128, 0.2479, 0.8795], ["O", 0.6346, 0.4306, 0.9182], ["Si", 0.7187, 0.345, 0.9118], ["Be", 0.8179, 0.005, 0.6235], ["O", 0.9354, 0.6575, 0.7211], ["Si", 0.1695, 0.5631, 0.7928], ["O", 0.3837, 0.9101, 0.8246], ["Si", 0.0178, 0.8838, 0.6257], ["Be", 0.1419, 0.6506, 0.6678], ["O", 0.8803, 0.4628, 0.912], ["Si", 0.8792, 0.147, 0.673], ["O", 0.0598, 0.3152, 0.7467], ["O", 0.5504, 0.9864, 0.9631], ["Si", 0.9931, 0.2015, 0.898], ["Si", 0.0674, 0.0252, 0.6852], ["O", 0.9784, 0.861, 0.7611], ["O", 0.0687, 0.543, 0.7664], ["Si", 0.3337, 0.0396, 0.7575], ["O", 0.1279, 0.9445, 0.9188], ["Si", 0.6911, 0.112, 0.8812], ["O", 0.9681, 0.2952, 0.6562], ["Si", 0.9862, 0.8588, 0.9005], ["O", 0.6712, 0.3827, 0.9688], ["Si", 0.5528, 0.0551, 0.9339], ["O", 0.8495, 0.8309, 0.9173], ["Si", 0.1411, 0.2918, 0.7725], ["O", 0.4273, 0.9827, 0.7725], ["O", 0.6543, 0.2192, 0.6487], ["O", 0.903, 0.7132, 0.6199], ["Si", 0.3615, 0.6344, 0.6407], ["O", 0.7631, 0.639, 0.9576], ["O", 0.3795, 0.0603, 0.8696], ["O", 0.1887, 0.8246, 0.9607], ["O", 0.4468, 0.6673, 0.6968], ["O", 0.2544, 0.5562, 0.7318], ["Si", 0.9204, 0.79, 0.7315], ["O", 0.1459, 0.3514, 0.6129], ["Be", 0.1586, 0.5236, 0.8517], ["O", 0.9752, 0.612, 0.6686], ["Si", 0.6392, 0.641, 0.7585], ["Si", 0.6336, 0.4736, 0.9499], ["O", 0.1182, 0.5763, 0.8235], ["O", 0.2686, 0.4912, 0.8583], ["O", 0.4769, 0.9272, 0.7059], ["Si", 0.4306, 0.3524, 0.749], ["O", 0.9694, 0.7084, 0.8944], ["O", 0.5599, 0.482, 0.6097], ["Si", 0.0156, 0.5938, 0.8991], ["O", 0.248, 0.0839, 0.965], ["O", 0.9872, 0.1087, 0.9251], ["O", 0.2607, 0.944, 0.7312], ["O", 0.9522, 0.9725, 0.6112], ["Si", 0.5431, 0.4844, 0.6428], ["O", 0.201, 0.0902, 0.8397], ["Si", 0.3572, 0.178, 0.8517], ["O", 0.2208, 0.029, 0.7805], ["Si", 0.4252, 0.8731, 0.7948], ["O", 0.0202, 0.5522, 0.9656], ["O", 0.3795, 0.0729, 0.649], ["O", 0.2063, 0.5825, 0.6503], ["Si", 0.676, 0.2447, 0.6827], ["O", 0.4266, 0.2048, 0.7479], ["O", 0.7674, 0.8705, 0.9665], ["Be", 0.3225, 0.8923, 0.7107], ["O", 0.4654, 0.7995, 0.6543], ["Be", 0.851, 0.6159, 0.6478], ["O", 0.5121, 0.9914, 0.614], ["O", 0.6927, 0.7189, 0.7873], ["Be", 0.6485, 0.816, 0.7954], ["O", 0.1643, 0.4125, 0.7949], ["O", 0.6916, 0.2612, 0.8831], ["O", 0.0667, 0.5713, 0.8692], ["Si", 0.2426, 0.9771, 0.9421], ["O", 0.3013, 0.6588, 0.9628], ["O", 0.8687, 0.1873, 0.9641], ["Si", 0.5161, 0.1252, 0.6298], ["O", 0.3517, 0.4514, 0.9077], ["O", 0.8497, 0.1389, 0.8801], ["O", 0.2998, 0.3275, 0.7677], ["Be", 0.5361, 0.8643, 0.6235], ["Si", 0.9143, 0.5384, 0.6994], ["O", 0.3991, 0.7038, 0.6101], ["O", 0.6646, 0.2212, 0.9342], ["Si", 0.0059, 0.2379, 0.9458], ["Si", 0.0907, 0.471, 0.7388], ["O", 0.9853, 0.9261, 0.8132], ["Si", 0.4224, 0.7939, 0.6871], ["O", 0.2543, 0.7597, 0.6882], ["O", 0.7523, 0.718, 0.7341], ["O", 0.5791, 0.8942, 0.7975], ["Si", 0.3916, 0.1843, 0.6729], ["O", 0.7619, 0.4061, 0.6934], ["O", 0.6038, 0.0065, 0.9065], ["O", 0.6745, 0.8839, 0.6108], ["O", 0.5811, 0.6831, 0.9299], ["O", 0.2387, 0.1219, 0.6869], ["Si", 0.9932, 0.321, 0.6237], ["Si", 0.1662, 0.6613, 0.9516], ["Si", 0.4687, 0.0475, 0.8434], ["O", 0.9907, 0.9299, 0.8711], ["O", 0.0353, 0.9277, 0.6576], ["O", 0.768, 0.1724, 0.6916], ["O", 0.8736, 0.1668, 0.6098], ["Si", 0.0581, 0.9853, 0.7834], ["Be", 0.4498, 0.5397, 0.9295], ["O", 0.0013, 0.1269, 0.6881], ["Si", 0.7357, 0.7653, 0.9411], ["O", 0.4756, 0.1879, 0.8291]]}, "structure_after_r2scan": {"lattice_angstrom": [[9.567, 5.524, 0.0], [-9.567, 5.524, 0.0], [0.0, 0.0, 48.731]], "sites_fractional": [["Ga", 0.9941, 0.4926, 0.5772], ["Ga", 0.1652, 0.8401, 0.5765], ["Ga", 0.9971, 1.0, 0.5742], ["Ga", 0.1666, 0.3345, 0.5763], ["Ga", 0.3359, 0.6682, 0.5745], ["Ga", 0.3478, 0.1687, 0.5749], ["Ga", 0.5046, 0.5009, 0.5761], ["Ga", 0.6682, 0.8381, 0.5749], ["Ga", 0.5031, 0.9993, 0.5749], ["Ga", 0.6508, 0.3262, 0.5761], ["Ga", 0.8353, 0.6687, 0.5793], ["Ga", 0.8375, 0.168, 0.573], ["N", 0.1633, 0.6672, 0.5652], ["N", 0.3357, 0.9981, 0.5623], ["N", 0.1731, 0.1667, 0.5648], ["N", 0.3361, 0.5, 0.5633], ["N", 0.5003, 0.8345, 0.561], ["N", 0.498, 0.3369, 0.5598], ["N", 0.6716, 0.6709, 0.564], ["N", 0.8345, 0.0013, 0.5604], ["N", 0.6687, 0.1684, 0.5627], ["N", 0.826, 0.4975, 0.5656], ["N", 0.9958, 0.8303, 0.5623], ["N", 0.0033, 0.3355, 0.5607], ["Ga", 0.1657, 0.6667, 0.5236], ["Ga", 0.3335, 0.9995, 0.5224], ["Ga", 0.168, 0.1672, 0.5233], ["Ga", 0.334, 0.4995, 0.5229], ["Ga", 0.5005, 0.8339, 0.5219], ["Ga", 0.4998, 0.334, 0.5213], ["Ga", 0.6683, 0.6675, 0.5234], ["Ga", 0.8332, 0.9999, 0.5215], ["Ga", 0.667, 0.1671, 0.5225], ["Ga", 0.8319, 0.5001, 0.5239], ["Ga", 0.9986, 0.832, 0.5226], ["Ga", 0.0008, 0.334, 0.5219], ["N", 0.0, 0.5, 0.5093], ["N", 0.1667, 0.8333, 0.5093], ["N", 0.0, 0.0, 0.5093], ["N", 0.1667, 0.3333, 0.5093], ["N", 0.3333, 0.6667, 0.5093], ["N", 0.3333, 0.1667, 0.5093], ["N", 0.5, 0.5, 0.5093], ["N", 0.6667, 0.8333, 0.5093], ["N", 0.5, 0.0, 0.5093], ["N", 0.6667, 0.3333, 0.5093], ["N", 0.8333, 0.6667, 0.5093], ["N", 0.8333, 0.1667, 0.5093], ["Ga", 0.0, 0.5, 0.4692], ["Ga", 0.1667, 0.8333, 0.4692], ["Ga", 0.0, 0.0, 0.4692], ["Ga", 0.1667, 0.3333, 0.4692], ["Ga", 0.3333, 0.6667, 0.4692], ["Ga", 0.3333, 0.1667, 0.4692], ["Ga", 0.5, 0.5, 0.4692], ["Ga", 0.6667, 0.8333, 0.4692], ["Ga", 0.5, 0.0, 0.4692], ["Ga", 0.6667, 0.3333, 0.4692], ["Ga", 0.8333, 0.6667, 0.4692], ["Ga", 0.8333, 0.1667, 0.4692], ["N", 0.1667, 0.6667, 0.456], ["N", 0.3333, 1.0, 0.456], ["N", 0.1667, 0.1667, 0.456], ["N", 0.3333, 0.5, 0.456], ["N", 0.5, 0.8333, 0.456], ["N", 0.5, 0.3333, 0.456], ["N", 0.6667, 0.6667, 0.456], ["N", 0.8333, 1.0, 0.456], ["N", 0.6667, 0.1667, 0.456], ["N", 0.8333, 0.5, 0.456], ["N", 0.0, 0.8333, 0.456], ["N", 1.0, 0.3333, 0.456], ["Ga", 0.1667, 0.6667, 0.4159], ["Ga", 0.3333, 1.0, 0.4159], ["Ga", 0.1667, 0.1667, 0.4159], ["Ga", 0.3333, 0.5, 0.4159], ["Ga", 0.5, 0.8333, 0.4159], ["Ga", 0.5, 0.3333, 0.4159], ["Ga", 0.6667, 0.6667, 0.4159], ["Ga", 0.8333, 1.0, 0.4159], ["Ga", 0.6667, 0.1667, 0.4159], ["Ga", 0.8333, 0.5, 0.4159], ["Ga", 0.0, 0.8333, 0.4159], ["Ga", 1.0, 0.3333, 0.4159], ["N", 0.0, 0.5, 0.4027], ["N", 0.1667, 0.8333, 0.4027], ["N", 0.0, 0.0, 0.4027], ["N", 0.1667, 0.3333, 0.4027], ["N", 0.3333, 0.6667, 0.4027], ["N", 0.3333, 0.1667, 0.4027], ["N", 0.5, 0.5, 0.4027], ["N", 0.6667, 0.8333, 0.4027], ["N", 0.5, 0.0, 0.4027], ["N", 0.6667, 0.3333, 0.4027], ["N", 0.8333, 0.6667, 0.4027], ["N", 0.8333, 0.1667, 0.4027], ["Ga", 0.0, 0.5, 0.3626], ["Ga", 0.1667, 0.8333, 0.3626], ["Ga", 0.0, 0.0, 0.3626], ["Ga", 0.1667, 0.3333, 0.3626], ["Ga", 0.3333, 0.6667, 0.3626], ["Ga", 0.3333, 0.1667, 0.3626], ["Ga", 0.5, 0.5, 0.3626], ["Ga", 0.6667, 0.8333, 0.3626], ["Ga", 0.5, 0.0, 0.3626], ["Ga", 0.6667, 0.3333, 0.3626], ["Ga", 0.8333, 0.6667, 0.3626], ["Ga", 0.8333, 0.1667, 0.3626], ["N", 0.1667, 0.6667, 0.3494], ["N", 0.3333, 1.0, 0.3494], ["N", 0.1667, 0.1667, 0.3494], ["N", 0.3333, 0.5, 0.3494], ["N", 0.5, 0.8333, 0.3494], ["N", 0.5, 0.3333, 0.3494], ["N", 0.6667, 0.6667, 0.3494], ["N", 0.8333, 1.0, 0.3494], ["N", 0.6667, 0.1667, 0.3494], ["N", 0.8333, 0.5, 0.3494], ["N", 0.0, 0.8333, 0.3494], ["N", 1.0, 0.3333, 0.3494], ["H", 0.3333, 1.0, 0.3285], ["H", 0.1667, 0.1667, 0.3285], ["H", 0.3333, 0.5, 0.3285], ["H", 0.5, 0.8333, 0.3285], ["H", 0.6667, 0.6667, 0.3285], ["H", 0.6667, 0.1667, 0.3285], ["H", 0.8333, 0.5, 0.3285], ["H", 0.0, 0.8333, 0.3285], ["H", 1.0, 0.3333, 0.3285], ["Ga", 0.001, 0.5043, 0.0015], ["Ga", 0.1706, 0.8341, 0.0005], ["Ga", 0.9968, 0.0013, 0.0039], ["Ga", 0.1625, 0.3335, 0.0003], ["Ga", 0.3333, 0.6672, 0.9999], ["Ga", 0.3245, 0.1572, 0.999], ["Ga", 0.4919, 0.4923, 0.9986], ["Ga", 0.6724, 0.8371, 0.9988], ["Ga", 0.507, 0.9989, 0.9987], ["Ga", 0.6653, 0.3344, 0.0032], ["Ga", 0.8239, 0.659, 0.9979], ["Ga", 0.8368, 0.1736, 0.9999], ["N", 0.1704, 0.6715, 0.0147], ["N", 0.3382, 0.9982, 0.0128], ["N", 0.1644, 0.1657, 0.0137], ["N", 0.3321, 0.4991, 0.0124], ["N", 0.504, 0.8314, 0.0125], ["N", 0.4893, 0.3258, 0.013], ["N", 0.6613, 0.6619, 0.012], ["N", 0.8336, 0.0047, 0.0141], ["N", 0.668, 0.168, 0.0132], ["N", 0.8352, 0.5052, 0.0144], ["N", 0.9963, 0.8303, 0.0102], ["N", 0.0012, 0.3391, 0.0144], ["Ga", 0.1675, 0.6671, 0.0537], ["Ga", 0.3351, 0.0003, 0.0528], ["Ga", 0.1675, 0.1678, 0.0536], ["Ga", 0.3335, 0.5002, 0.0527], ["Ga", 0.5005, 0.8329, 0.0526], ["Ga", 0.4975, 0.3324, 0.053], ["Ga", 0.6655, 0.6657, 0.0524], ["Ga", 0.8323, 0.0009, 0.0538], ["Ga", 0.6669, 0.1663, 0.0532], ["Ga", 0.8345, 0.5015, 0.0537], ["Ga", 0.9991, 0.8314, 0.0529], ["Ga", 0.0002, 0.3342, 0.0536], ["N", 0.0, 0.5, 0.0664], ["N", 0.1667, 0.8333, 0.0664], ["N", 0.0, 0.0, 0.0664], ["N", 0.1667, 0.3333, 0.0664], ["N", 0.3333, 0.6667, 0.0664], ["N", 0.3333, 0.1667, 0.0664], ["N", 0.5, 0.5, 0.0664], ["N", 0.6667, 0.8333, 0.0664], ["N", 0.5, 0.0, 0.0664], ["N", 0.6667, 0.3333, 0.0664], ["N", 0.8333, 0.6667, 0.0664], ["N", 0.8333, 0.1667, 0.0664], ["Ga", 0.0, 0.5, 0.1066], ["Ga", 0.1667, 0.8333, 0.1066], ["Ga", 0.0, 0.0, 0.1066], ["Ga", 0.1667, 0.3333, 0.1066], ["Ga", 0.3333, 0.6667, 0.1066], ["Ga", 0.3333, 0.1667, 0.1066], ["Ga", 0.5, 0.5, 0.1066], ["Ga", 0.6667, 0.8333, 0.1066], ["Ga", 0.5, 0.0, 0.1066], ["Ga", 0.6667, 0.3333, 0.1066], ["Ga", 0.8333, 0.6667, 0.1066], ["Ga", 0.8333, 0.1667, 0.1066], ["N", 0.1667, 0.6667, 0.1197], ["N", 0.3333, 1.0, 0.1197], ["N", 0.1667, 0.1667, 0.1197], ["N", 0.3333, 0.5, 0.1197], ["N", 0.5, 0.8333, 0.1197], ["N", 0.5, 0.3333, 0.1197], ["N", 0.6667, 0.6667, 0.1197], ["N", 0.8333, 1.0, 0.1197], ["N", 0.6667, 0.1667, 0.1197], ["N", 0.8333, 0.5, 0.1197], ["N", 0.0, 0.8333, 0.1197], ["N", 1.0, 0.3333, 0.1197], ["Ga", 0.1667, 0.6667, 0.1599], ["Ga", 0.3333, 1.0, 0.1599], ["Ga", 0.1667, 0.1667, 0.1599], ["Ga", 0.3333, 0.5, 0.1599], ["Ga", 0.5, 0.8333, 0.1599], ["Ga", 0.5, 0.3333, 0.1599], ["Ga", 0.6667, 0.6667, 0.1599], ["Ga", 0.8333, 1.0, 0.1599], ["Ga", 0.6667, 0.1667, 0.1599], ["Ga", 0.8333, 0.5, 0.1599], ["Ga", 0.0, 0.8333, 0.1599], ["Ga", 1.0, 0.3333, 0.1599], ["N", 0.0, 0.5, 0.173], ["N", 0.1667, 0.8333, 0.173], ["N", 0.0, 0.0, 0.173], ["N", 0.1667, 0.3333, 0.173], ["N", 0.3333, 0.6667, 0.173], ["N", 0.3333, 0.1667, 0.173], ["N", 0.5, 0.5, 0.173], ["N", 0.6667, 0.8333, 0.173], ["N", 0.5, 0.0, 0.173], ["N", 0.6667, 0.3333, 0.173], ["N", 0.8333, 0.6667, 0.173], ["N", 0.8333, 0.1667, 0.173], ["Ga", 0.0, 0.5, 0.2132], ["Ga", 0.1667, 0.8333, 0.2132], ["Ga", 0.0, 0.0, 0.2132], ["Ga", 0.1667, 0.3333, 0.2132], ["Ga", 0.3333, 0.6667, 0.2132], ["Ga", 0.3333, 0.1667, 0.2132], ["Ga", 0.5, 0.5, 0.2132], ["Ga", 0.6667, 0.8333, 0.2132], ["Ga", 0.5, 0.0, 0.2132], ["Ga", 0.6667, 0.3333, 0.2132], ["Ga", 0.8333, 0.6667, 0.2132], ["Ga", 0.8333, 0.1667, 0.2132], ["N", 0.1667, 0.6667, 0.2263], ["N", 0.3333, 1.0, 0.2263], ["N", 0.1667, 0.1667, 0.2263], ["N", 0.3333, 0.5, 0.2263], ["N", 0.5, 0.8333, 0.2263], ["N", 0.5, 0.3333, 0.2263], ["N", 0.6667, 0.6667, 0.2263], ["N", 0.8333, 1.0, 0.2263], ["N", 0.6667, 0.1667, 0.2263], ["N", 0.8333, 0.5, 0.2263], ["N", 0.0, 0.8333, 0.2263], ["N", 1.0, 0.3333, 0.2263], ["H", 0.3333, 1.0, 0.2472], ["H", 0.1667, 0.1667, 0.2472], ["H", 0.3333, 0.5, 0.2472], ["H", 0.5, 0.8333, 0.2472], ["H", 0.6667, 0.6667, 0.2472], ["H", 0.6667, 0.1667, 0.2472], ["H", 0.8333, 0.5, 0.2472], ["H", 0.0, 0.8333, 0.2472], ["H", 1.0, 0.3333, 0.2472], ["O", 0.158, 0.9091, 0.6108], ["O", 0.4393, 0.5457, 0.646], ["O", 0.5778, 0.4608, 0.7601], ["O", 0.6977, 0.5539, 0.6552], ["O", 0.7954, 0.0085, 0.6543], ["O", 0.5127, 0.1879, 0.6932], ["Be", 0.0819, 0.6606, 0.8429], ["O", 0.0955, 0.798, 0.8413], ["O", 0.148, 0.313, 0.9637], ["O", 0.1538, 0.6561, 0.9188], ["O", 0.0448, 0.1184, 0.78], ["Si", 0.2861, 0.3757, 0.8783], ["O", 0.5052, 0.2079, 0.6036], ["O", 0.6153, 0.049, 0.8527], ["O", 0.0226, 0.3347, 0.9176], ["O", 0.4985, 0.6417, 0.7492], ["O", 0.0022, 0.4668, 0.7128], ["O", 0.39, 0.0209, 0.9282], ["O", 0.4903, 0.4683, 0.9594], ["Si", 0.0683, 0.9262, 0.8415], ["O", 0.4449, 0.3256, 0.6573], ["Si", 0.3992, 0.558, 0.7236], ["O", 0.3183, 0.6997, 0.7887], ["O", 0.9555, 0.4342, 0.6128], ["O", 0.9892, 0.9037, 0.7093], ["O", 0.3812, 0.3132, 0.8644], ["O", 0.4056, 0.4132, 0.7199], ["O", 0.129, 0.2347, 0.8804], ["O", 0.6391, 0.436, 0.918], ["Si", 0.7195, 0.3466, 0.9119], ["Be", 0.8147, 0.9999, 0.6238], ["O", 0.9296, 0.6495, 0.7214], ["Si", 0.172, 0.556, 0.7932], ["O", 0.3893, 0.9031, 0.8247], ["Si", 0.0158, 0.8796, 0.6261], ["Be", 0.1394, 0.6422, 0.6686], ["O", 0.8826, 0.4604, 0.9132], ["Si", 0.8765, 0.1411, 0.6734], ["O", 0.0526, 0.305, 0.7474], ["O", 0.5471, 0.9886, 0.963], ["Si", 0.9952, 0.199, 0.8985], ["Si", 0.0642, 0.0188, 0.6857], ["O", 0.9731, 0.8535, 0.7612], ["O", 0.0734, 0.539, 0.7665], ["Si", 0.3296, 0.0279, 0.7576], ["O", 0.1259, 0.9434, 0.9189], ["Si", 0.6943, 0.1134, 0.8813], ["O", 0.9653, 0.2894, 0.6565], ["Si", 0.9862, 0.8557, 0.9002], ["O", 0.6816, 0.3937, 0.9688], ["Si", 0.5505, 0.0559, 0.9336], ["O", 0.8513, 0.8343, 0.9169], ["Si", 0.1377, 0.2824, 0.7726], ["O", 0.4238, 0.9712, 0.7725], ["O", 0.6507, 0.2131, 0.6487], ["O", 0.9021, 0.7089, 0.6203], ["Si", 0.3589, 0.6292, 0.6408], ["O", 0.7662, 0.646, 0.9572], ["O", 0.3803, 0.0531, 0.8692], ["O", 0.1898, 0.8255, 0.9606], ["O", 0.4463, 0.657, 0.6966], ["O", 0.2494, 0.5399, 0.7303], ["Si", 0.9142, 0.7819, 0.7317], ["O", 0.1421, 0.3454, 0.613], ["Be", 0.1562, 0.5167, 0.852], ["O", 0.9737, 0.6055, 0.6692], ["Si", 0.6331, 0.6286, 0.7586], ["Si", 0.6391, 0.4801, 0.9496], ["O", 0.1187, 0.5691, 0.8237], ["O", 0.2622, 0.4785, 0.8586], ["O", 0.4759, 0.917, 0.7068], ["Si", 0.4268, 0.3402, 0.7484], ["O", 0.9674, 0.7038, 0.8951], ["O", 0.5603, 0.4753, 0.6097], ["Si", 0.0159, 0.5906, 0.8994], ["O", 0.2496, 0.0841, 0.965], ["O", 0.9834, 0.1087, 0.9264], ["O", 0.2559, 0.932, 0.7313], ["O", 0.9492, 0.9673, 0.6114], ["Si", 0.5417, 0.4788, 0.6429], ["O", 0.2018, 0.083, 0.839], ["Si", 0.3578, 0.1701, 0.8512], ["O", 0.217, 0.0179, 0.7805], ["Si", 0.4284, 0.865, 0.7948], ["O", 0.0235, 0.5536, 0.9656], ["O", 0.3755, 0.0677, 0.6492], ["O", 0.2034, 0.5757, 0.6504], ["Si", 0.6726, 0.238, 0.6828], ["O", 0.4222, 0.1924, 0.7478], ["O", 0.7557, 0.8707, 0.9651], ["Be", 0.3209, 0.881, 0.7116], ["O", 0.4633, 0.7929, 0.6548], ["Be", 0.85, 0.6114, 0.6483], ["O", 0.5083, 0.986, 0.6143], ["O", 0.6862, 0.7032, 0.7878], ["Be", 0.6486, 0.8053, 0.7959], ["O", 0.166, 0.4051, 0.795], ["O", 0.695, 0.2626, 0.8833], ["O", 0.0643, 0.5649, 0.8695], ["Si", 0.2422, 0.9772, 0.9418], ["O", 0.3041, 0.6616, 0.9628], ["O", 0.8705, 0.1998, 0.9638], ["Si", 0.5118, 0.1196, 0.6301], ["O", 0.351, 0.4414, 0.9076], ["O", 0.8523, 0.139, 0.8807], ["O", 0.2946, 0.317, 0.7664], ["Be", 0.532, 0.8587, 0.6236], ["Si", 0.9108, 0.531, 0.6999], ["O", 0.3951, 0.7009, 0.6104], ["O", 0.6573, 0.2227, 0.9344], ["Si", 0.0074, 0.2435, 0.9457], ["Si", 0.088, 0.4617, 0.7391], ["O", 0.9833, 0.9156, 0.8134], ["Si", 0.421, 0.7842, 0.6878], ["O", 0.2529, 0.7497, 0.689], ["O", 0.7462, 0.7095, 0.7344], ["O", 0.5831, 0.8881, 0.7966], ["Si", 0.3884, 0.1787, 0.6733], ["O", 0.7586, 0.3996, 0.6932], ["O", 0.6067, 0.0092, 0.9069], ["O", 0.6713, 0.8788, 0.6111], ["O", 0.5824, 0.6779, 0.9277], ["O", 0.2355, 0.1163, 0.6873], ["Si", 0.9901, 0.316, 0.6241], ["Si", 0.1686, 0.6633, 0.9514], ["Si", 0.4711, 0.0419, 0.8432], ["O", 0.9913, 0.9243, 0.8706], ["O", 0.0334, 0.9235, 0.6578], ["O", 0.7642, 0.1655, 0.6917], ["O", 0.8703, 0.1622, 0.61], ["Si", 0.0551, 0.9765, 0.7836], ["Be", 0.4513, 0.5351, 0.9283], ["O", 0.9986, 0.1211, 0.6884], ["Si", 0.7344, 0.7673, 0.94], ["O", 0.4765, 0.181, 0.8287]]}, "definitions": "The barrier for holes is the channel's valence edge less the insulator's, and that for electrons is the insulator's conduction edge less the channel's. By our own rule, the glass's valence edge passes over one filled level for every 20 anions, which in oxides usually puts it 0.2 to 0.7 eV under the highest, and with nitrogen can put it further. Its conduction edge passes over up to as many empty levels that are spread over fewer than ten atoms.", "run_times": ["r²SCAN and HSE06 on the channel's crystal (4 atoms): 11 s on 16 vCPUs (Intel Xeon).", "melt, quench and vibrations of the glass with PET-MAD, 6 runs (126 atoms): 2,245 to 2,468 s each on 4 vCPUs (AMD EPYC).", "r²SCAN relaxation of the glass in the DFT code, 6 runs (126 atoms): 110 to 371 s each on 16 vCPUs (AMD EPYC).", "levels of the glass in the DFT code, once with HSE06 and twice with dielectric-dependent PBE0, 6 runs (126 atoms): 200 to 376 s each on 16 vCPUs (AMD EPYC, Intel Xeon).", "melt and quench of the insulator on the channel with PET-MAD, 10 runs (303 atoms): 784 to 2,208 s each on 16 vCPUs (AMD EPYC, Intel Xeon).", "r²SCAN relaxation of the stack in the DFT code, 10 runs (393 atoms): 309 to 665 s each on 16 vCPUs (AMD EPYC, Intel Xeon)."]}